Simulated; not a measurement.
{"formula": "La5Ta2O12", "space_group": "C2/m", "property": "magnetic ground state among collinear orders", "method": {"name": "r²SCAN", "program": "dft", "known_error": "On insulators without a U in our tests, it told rightly whether a magnet has a net moment or is an antiferromagnet in 124 of 135, missed measured ordered moments by 0.4 μB on average, and gave an order to 9 of 22 that really have none."}, "notes": ["The moments are spins alone, and a site's is that within a sphere whose radius is about 0.4 of its atom's shortest bond.", "The values with spin–orbit coupling rest on a further run, with no atom moved and the spins started along c. All the others leave it out."], "caution": "Some of these results are doubtful; see the notes after them.", "structure": {"cell": {"a": 12.988, "b": 6.112, "c": 7.846, "beta": 107.43}, "sites": [["La", "2a", 0, 0, 0], ["La", "4i", 0.3072, 0, 0.1406], ["La", "4i", 0.3077, 0, 0.6685], ["Ta", "4h", 0, 0.2348, 0.5], ["O", "4i", 0.0014, 0, 0.6844], ["O", "4i", 0.499, 0, 0.6717], ["O", "8j", 0.156, 0.2494, 0.0788], ["O", "8j", 0.1576, 0.2606, 0.5777]], "relaxed_in": "r²SCAN", "starting_structure": "a calculated one from the Alexandria database"}, "values": {"magnetic_order": "antiferromagnetic", "kind_of_order_is_decided_in_this_method": true, "net_moment_μB_per_formula_unit": 0.0, "site_moments_μB": {"Ta": [0.16, -0.16]}, "with_spin_orbit": {"sizes_of_spin_moments_μB": {"Ta": 0.16}}, "without_it_on_the_same_k_points": {"sizes_of_spin_moments_μB": {"Ta": 0.16}}, "list_of_orders": [{"order": "the ground state's order (spins opposed in all of the Ta–Ta pairs at 3.27 Å, half at 6.49 Å and all at 7.85 Å)", "energy_meV_per_magnetic_atom": -5.2}, {"order": "spins opposed in all of the Ta–Ta pairs at 3.27 Å, half at 6.49 Å and none at 7.85 Å", "energy_meV_per_magnetic_atom": -4.0}, {"order": "spins opposed in none of the Ta–Ta pairs at 3.27 Å, none at 6.49 Å and all at 7.85 Å", "energy_meV_per_magnetic_atom": -1.3}, {"order": "spins opposed in none of the Ta–Ta pairs at 3.27 Å, all at 6.49 Å and all at 7.85 Å", "energy_meV_per_magnetic_atom": -1.3}, {"order": "parallel spins", "energy_meV_per_magnetic_atom": 0}]}, "ground_state": {"method": "r²SCAN", "program": "dft", "energy_above_hull_meV_per_atom": 38}, "notes_on_the_results": {"notes": ["By their coarse meshes of k-points, the list's energies can be several meV off.", "Spins are parallel out to 2.87 Å, and opposed in all of the Ta–Ta pairs at 3.24 Å. The spins form (1 1 −1) layers 2.2 to 2.5 Å apart, two up and two down.", "This is the lowest state found from 13 collinear starts. The list's distances and energies, per Ta, are from rougher runs with fewer k-points, on the structure relaxed from parallel spins. With the two compared states relaxed and with the full k-points, this state lies 8.6 meV per Ta below parallel spins. The list leaves out further states, from 0.0 up.", "Where a spin is spread over several atoms, as here, the gap in r²SCAN was typically about half of HSE06's in our tests."]}}